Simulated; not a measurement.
{"step": "MoI4* + Si* → MoI3* + SiI*", "face": "tetragonal MoSi₂(112)", "about": "Part of a network of reactions for the thermal atomic layer deposition of MoSi2 on itself. The slab was cut from the crystal at rev-vdW-DF2's lattice (a = 3.215, c = 7.867 Å), and is 8.3 Å thick, with its lowest 57% of atoms held and Si outermost. In rev-vdW-DF2 it had the lowest surface energy of 19 endings of 9 low-index faces that aren't polar, each in its smallest cell, at chemical potentials midway between those of the film's equilibria with its two neighbouring solids. In rev-vdW-DF2's tests of this slab with Cl, CO and an adatom, a finer k-mesh than the energies' moved an energy of adsorption by up to 0.02 eV (1.8%), a wider cell (where the site was the same) by 0.03 eV (2.3%), and more held layers by 0.09 eV (7.4%), where the percentages are of those energies' mean size. Its outer atoms shift off their symmetric places, in patterns that lie within 0.02 eV a cell of one another. The film is taken to be this form of the crystal, though it may grow in another, or be amorphous.", "method": "Plane-wave PAW DFT in our DFT code. rev-vdW-DF2 made the structures and vibrations, from starts that learned potentials proposed, and r²SCAN+rVV10, optB88-vdW and RPBE are single points on those structures. optB88-vdW is close kin to rev-vdW-DF2, so their agreement shows little, and RPBE has no dispersion, so it binds large fragments too weakly. A star marks what is adsorbed. Each fragment is alone in its cell on a clean face, where a film that grows is crowded and rough. Energies are electronic, with no zero-point energy unless they say so. The slab is Mo24Si60, with its lowest 48 atoms held, in a cell of 1.24 nm² by 25 Å, with a dipole correction. Its k-mesh is 2×2 shifted for structures and 3×3 for energies, which are extrapolated from a Gaussian smearing of 0.2 eV. Each energy had a search for lower electronic states. rev-vdW-DF2's also tested for a magnet, and the other methods have spin only where it found one. Wavenumbers are with the slab held still, so by the reduced mass the stretch of a bond to one of its atoms is too low, by up to about half where that atom is much the lighter. Reactants and products are each at their lowest found, and apart, from runs that aren't among those timed here. For a metal complex that any cycle doses, a whole silane, H2, O2, O3 and N2O, that is only among the forms in which it lands from the gas. Atoms count as bonded within 1.22 times the sum of their covalent radii plus 0.1 Å, and hollows of different stacking aren't told apart.", "search": "The learned potential PET-MAD began 18 scans and 40 guesses with the bonds half made, and refined the lowest, which it also tried at 24 other places. Another learned potential climbed from 32 copies of the lowest tops. DFT tried 3 of the lowest paths, and a lower one may exist. Moves between sites and conformers are taken to be faster than the step. One calculator jumped between all these structures, which is the likely cause of any warning on its trajectory's energy.", "known_errors": ["Against 15 barriers of small molecules on Ru, Rh, Ir and NiAl, derived from measurements (three are those of functionals that match molecular beams, one of them RPBE), the mean absolute error was 0.41 eV (46% of the mean size) in rev-vdW-DF2, 0.50 (55%) in r²SCAN+rVV10, 0.35 (39%) in optB88-vdW and 0.16 (18%) in RPBE. On average rev-vdW-DF2 put the 7 from the gas 0.56 eV (77%) too low, the 5 splittings on the surface 0.29 eV (31%) too low and the 3 recombinations 0.28 eV (22%) too high. In rev-vdW-DF2, 29 differences between them of over 0.2 eV (0.87 on average) were 58% off, and 86% had the right sign. So rev-vdW-DF2 missed our pass mark (0.2 eV and 25%, with differences under 50% off and 85% right in sign). RPBE met it. Trends between faces are barely tested. No measured case had a halogen, a precursor or a large ligand, or was on Mo or a silicide.", "In all 26 whole reactions that were checked against tabulated enthalpies (of metal halides, carbonyls and RuO₄), all four methods put the way from the gaseous precursor to the film too far uphill, by a mean 1.6 to 1.9 eV a molecule (47% to 57% of the mean size). Their spread doesn't show this error, and how it's shared among the steps is unknown.", "A random 162 steps were searched again on PET-MAD alone, about three times as hard and from another seed. In rev-vdW-DF2 its top was over 0.1 eV lower (about 14% of a typical barrier) in 24, and that much higher in 11. Only 10 of the lower ones were converged saddles that lead to the products, and those were at most 0.5 eV lower.", "As a test of the program alone, VASP made r²SCAN+rVV10 single points on the same structures for 1099 steps of smaller fragments without spin. Its barriers differed from our DFT code's by a mean 0.004 eV (0.6% of their mean size), and by at most 0.03."], "outcome": "The top is a saddle that was converged on DFT's forces, with a negative curvature along its mode. DFT relaxations from its two sides gave the structures before and after it. Those could stop at 0.05 eV/Å, so either may be a shelf and no true minimum.", "top_above_the_reactants_eV": {"r²SCAN+rVV10": 1.22, "RPBE": 0.94}, "reaction_energy_eV": {"rev-vdW-DF2": -1.37, "r²SCAN+rVV10": -1.42, "optB88-vdW": -1.22, "RPBE": -1.55, "range": "0.33 eV, 24% of their mean size (0.20 eV without RPBE)", "signs": "agree"}, "rates": {"about": "By transition-state theory, at kT/h over the highest in free energy of the top and the two sides, with no tunnelling, diffusion or count of equivalent paths. Where two fragments meet, a constant is per site, and is to be multiplied by both coverages. The adsorbate's atoms vibrate harmonically on a rigid slab, with imaginary modes and those under 50 cm⁻¹ raised to that, which understates the entropy of what is loosely bound.", "°C": [200, 300, 400], "forward": {"rev-vdW-DF2_zero_point_change_to_the_top_eV": 0.0, "rev-vdW-DF2_prefactor_over_the_top_at_300_°C_per_s": "2.3e+12", "log10_rate_constant_per_s": {"rev-vdW-DF2": [2.7, 4.4, 5.6], "r²SCAN+rVV10": [-0.7, 1.6, 3.2], "optB88-vdW": [2.7, 4.4, 5.6], "RPBE": [2.3, 4.1, 5.3], "range": [3.4, 2.8, 2.4], "range_without_RPBE": [3.4, 2.8, 2.4]}}, "backward": {"rev-vdW-DF2_zero_point_change_to_the_top_eV": -0.01, "rev-vdW-DF2_prefactor_over_the_top_at_300_°C_per_s": "4.0e+12", "log10_rate_constant_per_s": {"rev-vdW-DF2": [-11.5, -7.2, -4.3], "r²SCAN+rVV10": [-15.4, -10.5, -7.1], "optB88-vdW": [-9.9, -5.9, -3.2], "RPBE": [-13.8, -9.2, -5.9], "range": [5.5, 4.6, 3.9], "range_without_RPBE": [5.5, 4.6, 3.9]}}}, "in_rev-vdW-DF2": {"apart": {"MoI4*": "Mo to 1 Mo and 2 Si; I to 1 Si (×4)", "Si*": "Si to 1 Mo and 4 Si", "MoI3*": "Mo to 2 Mo and 5 Si; I to 1 Si (×2); I to 2 Si", "SiI*": "Si to 1 Mo and 4 Si"}, "along_the_path": {"before": {"eV_against_the_top_on_the_structures_mesh": -0.65, "parting_Mo1–I3_Å": 2.9, "forming_I3–Si6_Å": 4.05, "bonded": "Mo to 1 Mo and 2 Si; I to 1 Si (×3); Si to 2 Mo and 5 Si"}, "top": {"eV_against_the_top_on_the_structures_mesh": 0.0, "parting_Mo1–I3_Å": 5.22, "forming_I3–Si6_Å": 2.71, "bonded": "Mo to 1 Mo and 2 Si; I to 1 Si (×3); Si to 2 Mo and 4 Si"}, "after": {"eV_against_the_top_on_the_structures_mesh": -0.88, "parting_Mo1–I3_Å": 6.92, "forming_I3–Si6_Å": 2.49, "bonded": "Mo to 1 Mo and 4 Si; I to 1 Si (×2); Si to 1 Mo and 4 Si"}}, "at_the_top": {"bonds_to_the_slab_Å": {"Mo1–Si(s)": [2.38, 2.45], "Mo1–Mo(s)": [3.13], "I2–Si(s)": [2.75], "I3–Si(s)": [3.1], "I4–Si(s)": [3.03], "Si6–Si(s)": [2.38, 2.43, 2.56, 2.69], "Si6–Mo(s)": [2.81, 3.03]}, "own_bonds_Å": {"Mo1–I2": 2.86, "Mo1–I4": 2.76, "Mo1–I5": 2.59, "I3–Si6": 2.71}, "bader_charge_e": -0.69, "bader_charges_e": {"Mo1": 0.59, "I2": -0.35, "I3": -0.31, "I4": -0.36, "I5": -0.29, "Si6": 0.03}, "work_function_eV": {"clean": 4.58, "with_it": 4.91}, "d_band_centre_of_the_bonded_atoms_when_clean_eV": -0.28, "largest_move_of_a_slab_atom_Å": 0.45, "wavenumbers_cm-1": "33i 22 28 31 40 43 54 64 77 79 88 113 139 178 198 231 273 308", "structure_Å": "Mo1 0.00 0.00 1.68; I2 -1.31 -2.39 2.54; I3 4.59 -2.23 2.80; I4 -2.31 1.28 2.48; I5 2.10 0.79 2.99; Si6 5.91 -2.38 0.44; Mo(s) -1.28 -0.07 -1.17; Si(s) 1.00 -1.03 -0.30; Si(s) 0.28 1.77 0.12; Si(s) -2.47 -1.90 0.09; Si(s) 3.39 -1.54 0.02; Si(s) -2.14 2.24 -0.38; Si(s) 5.97 -2.56 -1.93; Mo(s) 5.17 -0.17 -1.13; Mo(s) 8.35 -3.30 -1.10; Si(s) 4.33 -4.18 -0.48; Si(s) 7.65 -0.89 -0.39"}}, "doubts": ["Some of these results are doubtful; see the notes after them."], "notes_on_the_results": {"doubts": ["SiI* moves distant atoms of the slab by up to 0.43 Å, so its energy may include a change of the face itself."]}, "run_times": ["a search for a fragment's poses with the learned potential PET-MAD (89 atoms): 1,385 s on 16 vCPUs (AMD EPYC).", "a search for a step's saddles with the learned potential PET-MAD (90 atoms): 1,980 s on 16 vCPUs (AMD EPYC).", "rev-vdW-DF2 search for a saddle and its ends in our DFT code, with the learned potential PET-MAD choosing the steps, 2 runs (90 atoms): 1,294 to 4,657 s each on 16 vCPUs (AMD EPYC).", "rev-vdW-DF2 relaxation of a slab in our DFT code (84 atoms): 23 s on 16 vCPUs (AMD EPYC).", "rev-vdW-DF2 single point on a slab in our DFT code, with a search for lower electronic states, 3 runs (84 to 90 atoms): 16 to 404 s each on 16 vCPUs (AMD EPYC).", "r²SCAN+rVV10 single point on a slab in our DFT code, with a search for lower electronic states, 2 runs (84 to 90 atoms): 92 to 192 s each on 16 vCPUs (AMD EPYC).", "optB88-vdW single point on a slab in our DFT code, with a search for lower electronic states, 2 runs (84 to 90 atoms): 29 to 53 s each on 16 vCPUs (AMD EPYC).", "RPBE single point on a slab in our DFT code, with a search for lower electronic states, 2 runs (84 to 90 atoms): 40 to 41 s each on 16 vCPUs (AMD EPYC).", "searches for saddles and their ends with a learned potential, and not DFT (90 atoms): 23 s on one shared H100.", "rev-vdW-DF2 force constants of an adsorbate by finite differences in our DFT code (90 atoms): 957 s on 16 vCPUs (AMD EPYC)."]}